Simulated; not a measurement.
{"formula": "K4Mn3Cl10", "space_group": "I4/mmm", "property": "magnetic ground state among collinear orders", "method": {"name": "r²SCAN+U+rVV10 (U = 1.7 eV on Mn)", "program": "dft", "known_error": "On oxides and halides with a U in our tests, it told rightly whether a magnet has a net moment or is an antiferromagnet in 158 of 184, missed measured ordered moments by 0.3 μB on average, and gave an order to 10 of 11 that really have none. Its competing phases and elements may have used any of our builds. Put on one zero, their energies agreed within 0.13 meV per atom in nine of ten, but about one magnetic run in fifty ended in another state."}, "notes": ["The moments are spins alone, and a site's is that within a sphere whose radius is about 0.4 of its atom's shortest bond.", "A label such as Mn1 counts that element's sites, in the structure's order.", "In our tests on five chlorides and bromides, the gap in r²SCAN with a U was up to 1.5 eV too narrow."], "caution": "Some of these results are doubtful; see the notes after them.", "structure": {"cell": {"a": 5.002, "c": 35.308}, "sites": [["K", "4e", 0, 0, 0.3], ["K", "4e", 0, 0, 0.4315], ["Mn", "2a", 0, 0, 0], ["Mn", "4e", 0, 0, 0.1436], ["Cl", "4c", 0, 0.5, 0], ["Cl", "4e", 0, 0, 0.0709], ["Cl", "4e", 0, 0, 0.2134], ["Cl", "8g", 0, 0.5, 0.1397]], "relaxed_in": "r²SCAN+U+rVV10 (U = 1.7 eV on Mn)", "starting_structure": "a calculated one from the Alexandria database"}, "values": {"magnetic_order": "antiferromagnetic", "kind_of_order_is_decided_in_this_method": true, "net_moment_μB_per_formula_unit": 0.0, "site_moments_μB": {"Mn1": [4.43, -4.43], "Mn2": [4.42, -4.42]}, "list_of_orders": [{"order": "the ground state's order (spins opposed in all of the Mn1–Mn1 pairs at 5.00 Å, all of the Mn2–Mn2 pairs at 5.00 Å, all of the Mn1–Mn2 pairs at 5.07 Å and half of the Mn2–Mn2 pairs at 8.30 Å)", "energy_meV_per_magnetic_atom": -42}, {"order": "spins opposed in all of the Mn1–Mn1 pairs at 5.00 Å, all of the Mn2–Mn2 pairs at 5.00 Å, none of the Mn1–Mn2 pairs at 5.07 Å and half of the Mn2–Mn2 pairs at 8.30 Å", "energy_meV_per_magnetic_atom": -35}, {"order": "spins opposed in half of the Mn1–Mn1 pairs at 5.00 Å, half of the Mn2–Mn2 pairs at 5.00 Å, all of the Mn1–Mn2 pairs at 5.07 Å and half of the Mn2–Mn2 pairs at 8.30 Å", "energy_meV_per_magnetic_atom": -29}, {"order": "parallel spins", "energy_meV_per_magnetic_atom": 0}]}, "ground_state": {"method": "r²SCAN+U+rVV10", "program": "dft", "energy_above_hull_meV_per_atom": 21}, "notes_on_the_results": {"notes": ["By their coarse meshes of k-points, the list's energies can be several meV off.", "Spins are opposed in all of the Mn1–Mn1 pairs at 5.00 Å and in all of the Mn2–Mn2 pairs at 5.00 Å. The pairs that Cl bridges at over 140° are Mn–Cl–Mn at 5.00 Å (174 to 180°) and 5.07 Å (180°), all opposed.", "This is the lowest state found from nine collinear starts. The list's distances and energies, per Mn, are from rougher runs with fewer k-points, on the structure relaxed from parallel spins. With the full k-points, and relaxed only where that promised a gain, this state lies 42 meV per Mn below parallel spins. Relaxing this order promised next to no gain, so its structure is the one to which the parallel start relaxed. The list leaves out further states, from −19.3 up."]}}